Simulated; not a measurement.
{"formula": "Sr2ZnHfS5", "space_group": "Cmc2_1", "property": "spontaneous polarisation and its reversal", "method": {"name": "r²SCAN, by the Berry phase along a path from a relaxed non-polar structure, at 0 K", "program": "The DFT code, with our own scripts for that structure, the path, the branch and the barrier", "known_error": "In our tests on 22 ferroelectric phases, the polarisation at 0 K was typically 28% from the one measured at finite temperature and usually too high, by half or more in all five with barriers under 5 meV per atom. At worst it was 6.6 times the measured one in SrBi₂Ta₂O₉ and 3.5 times in Sn₂P₂S₆, or 1.9 and 2.3 times other published values, which we took up only after seeing those misses. No measurement tests the barrier or the field."}, "notes": ["The polarisation is the change from the reference, a non-polar structure halfway to the reversed crystal, on the one branch that the Berry phase follows over 6 points of a path from there to the crystal, which are interpolated and not relaxed. It is the charge that this route carries, and one that moves other atoms, or turns whole molecules, can give another size or the opposite sign.", "The reference was relaxed with its symmetry held, and is given with its own axes, origin and order of sites.", "The reference is the top of the path. Another route could be easier.", "The ideal field comes from the path's steepest slope of the energy against the polarisation, with the whole crystal turning over at once. Real crystals switch at far lower fields, by moving the walls between domains, if they don't break down first.", "The search went on to far references, which take a large shear, or a shift of over 1.2 Å for some atom or 0.56 Å as a root mean square.", "Of two far references that were found, DFT was given only the one that a learned potential, PET-OMat, chose after relaxing each itself. No value here is the potential's.", "References were sought only in the crystal's primitive cell. An antipolar order that needs a larger cell wasn't tried, and could lie far lower, even below the crystal.", "The values leave out spin–orbit coupling.", "The remaining notes are on the crystal's structure and ground state.", "The gap in r²SCAN is typically 20 to 30% too narrow, by our tests."], "values": {"spontaneous_polarisation_μC_per_cm2": 28.1, "switching_barrier_upper_bound_meV_per_atom": 68.8, "polar_well_depth_upper_bound_meV_per_atom": 68.8, "ideal_switching_field_upper_bound_MV_per_cm": 33.0, "its_components_along_the_axes_μC_per_cm2": {"c": 28.1}, "quanta_between_branches_μC_per_cm2": {"c": 48.0}, "shifts_along_the_polarisation_Å": {"Sr1": 0.64, "Sr2": 0.0, "Zn": 0.96, "Hf": 0.07, "S1": -0.31, "S2": 0.08, "S3": 0.06, "S4": 0.25, "S5": -0.08}, "reference_band_gap_eV": 0.83, "reference_energy_above_the_crystal_meV_per_atom": 68.8, "reference_structure": {"space_group": "Cmcm", "cell": {"a": 3.91, "b": 17.341, "c": 11.841}, "sites": [["Sr", "8f", 0, 0.3821, 0.0386], ["Zn", "4c", 0, 0.0065, 0.25], ["Hf", "4c", 0, 0.7211, 0.25], ["S", "4a", 0, 0, 0], ["S", "4c", 0, 0.5737, 0.25], ["S", "4c", 0, 0.8687, 0.25], ["S", "8f", 0, 0.2143, 0.1093]]}}, "structure": {"cell": {"a": 3.875, "b": 17.241, "c": 12.283}, "sites": [["Sr", "4a", 0, 0.1078, 0], ["Sr", "4a", 0, 0.1255, 0.3705], ["Zn", "4a", 0, 0.4447, 0.237], ["Hf", "4a", 0, 0.2109, 0.6643], ["S", "4a", 0, 0.0612, 0.6338], ["S", "4a", 0, 0.2845, 0.0247], ["S", "4a", 0, 0.3037, 0.3048], ["S", "4a", 0, 0.3539, 0.6794], ["S", "4a", 0, 0.4999, 0.4023]], "relaxed_in": "r²SCAN", "starting_structure": "a calculated one from the Alexandria database"}, "ground_state": {"method": "r²SCAN", "program": "dft", "energy_above_hull_meV_per_atom": 24, "magnetic_order": "none"}, "notes_on_the_results": {"notes": ["The shifts of the crystal's sites run from the reference to the crystal, and are measured from the mean of the S atoms. The largest shift in any direction is 1.28 Å, of Zn.", "The path has a gap at every point that was calculated.", "A far one, in space group C2/c, lies 313 meV per atom above the crystal. It gives no polarisation, since it has no gap, or one under 0.15 eV, in r²SCAN (whose gaps are usually too narrow)."]}, "run_times": {"this_property": ["r²SCAN relaxation (18 atoms, 24 k-points, 9 steps): 45 s on 4 vCPUs (Intel Xeon).", "r²SCAN relaxation, 3 runs (18 atoms): from 13 s (81 k-points, 2 steps) to 50 s (24 k-points, 12 steps) on 16 vCPUs, summing to 77 s.", "r²SCAN single point (18 atoms, 120 k-points): 34 s on 4 vCPUs (Intel Xeon).", "r²SCAN single point (18 atoms, 240 k-points): 31 s on 16 vCPUs (Intel Xeon).", "r²SCAN single point with band energies, 2 runs (18 atoms, 81 k-points): 22 s (bands at 17 k-points) and 25 s (bands at 86 k-points) on 16 vCPUs.", "r²SCAN single point with Berry-phase polarisation, 6 runs (18 atoms, 147 k-points): 8 to 25 s each on 16 vCPUs, summing to 96 s.", "The learned potential PET-OMat, screening of polarisation-switching paths (18 atoms, 2 paths): 24 s on 4 vCPUs (Intel Xeon).", "Together these used 74 vCPU-minutes."]}}